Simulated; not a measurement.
{"formula": "NbFeSb", "space_group": "F-43m", "property": "sound speeds, the Debye temperature, and rough estimates of the thermal conductivity", "method": {"name": "Christoffel's equation for sound, starting from the crystal as relaxed in LDA", "program": "dft", "run_in": "LDA", "by_quantity": ["Debye temperature, longitudinal speed of sound, transverse speed of sound: LDA, from the elastic constants"], "in_general": "The elastic constants, from strained cells in the ground state's own method, give the speeds and the Debye temperature. Cahill's model gives the conductivity of a glass, and Slack's formula a rough one for the crystal, with no scattering calculated and the anharmonicity guessed from Poisson's ratio. In our test on 51 measured crystals, with r²SCAN's elastic constants, Slack's was typically off by a factor of 2.6, either way. The ground state's own program gives the stresses. Our own scripts fit the elastic constants to them, and apply the published formulas."}, "structure": {"cell": {"a": 5.846}, "sites": [["Nb", "4a", 0, 0, 0], ["Fe", "4c", 0.25, 0.25, 0.25], ["Sb", "4b", 0.5, 0.5, 0.5]], "relaxed_in": "LDA", "starting_structure": "a calculated one from the Materials Project"}, "values": {"longitudinal_sound_speed_of_a_polycrystal_in_km/s": 5.91, "shear_sound_speed_of_a_polycrystal_in_km/s": 3.17, "Debye_mean_of_the_sound_speeds_in_km/s": 3.52, "highest_sound_speed_in_any_direction_in_km/s": 6.31, "lowest_sound_speed_in_any_direction_in_km/s": 2.86, "acoustic_impedance_of_a_polycrystal_in_MRayl": 53.2, "Debye_temperature_from_the_elastic_constants_in_K": 410, "least_lattice_thermal_conductivity_at_300_K_by_Cahill's_model_in_W/(m_K)": 0.92, "lattice_thermal_conductivity_at_300_K_by_Slack's_formula_in_W/(m_K)": 25.5}, "notes_on_the_results": {"notes": ["Sound, from the elastic constants by the DFT code's LDA: in a polycrystal 5.91 km/s lengthwise and 3.17 in shear, from a bulk modulus of 194 GPa, a shear modulus of 90.4 GPa and a density of 9.00 g/cm³. Its acoustic impedance is 53.2 MRayl.", "The three waves' speeds in km/s are 6.31, 2.86 and 2.86 along a. Over all directions they range from 2.86 to 6.31.", "Debye temperature: 410 K, from a mean speed of 3.52 km/s, which is over the single crystal's directions and weights the slowest waves most.", "Cahill's model gives 0.92 W/(m K) at 300 K for the conductivity that its lattice would have as a glass, which is roughly the least that it could have.", "Slack's formula gives 26 W/(m K) at 300 K, for 3 atoms in the primitive cell and a Grüneisen parameter of 1.76, which is only guessed from Poisson's ratio, 0.30. No scattering of phonons was calculated."]}, "run_times": {"this_calculation": ["LDA relaxation in a fixed cell for the elastic constants, 2 runs (3 atoms, 1,024 k-points, 4 steps): 11 s each on 4 vCPUs (AMD EPYC)."]}}